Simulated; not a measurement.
{"formula": "SeO2", "space_group": "Pmc2_1", "property": "surface energy and band edges", "of": {"face": "(0 1 1)", "terminations": ["O, with 2 O (out of 3 O) at 1.27 Å, SeO2 at 1.67 Å, half a plane of O at 1.92 Å and Se at 2.23 Å beneath it as cut", "half a plane of O, with O (out of 3 O) at 0.73 Å, Se at 1.40 Å, O at 1.73 Å, Se at 1.92 Å and SeO2 at 2.21 Å beneath it as cut"]}, "method": {"name": "r²SCAN+rVV10 on a slab", "program": "dft"}, "notes": ["The cut isn't flat, but goes round some atoms.", "The cut breaks no bond between nearest neighbours.", "The slab's two sides differ, so its energy and stress are their means, and any pair of numbers is in the order of the terminations.", "The slab is bare and stoichiometric. A learned potential (PET-OMat) chose its cut.", "The remaining notes are on the crystal's structure and ground state.", "A crystal with this formula and space group has been made, but this one began from another, predicted structure, and needn't have the same arrangement of atoms.", "The gap in r²SCAN+rVV10 is typically 20 to 30% too narrow, by our tests."], "caution": "Some of these results are doubtful; see the notes after them.", "values": {"mean_surface_energy_J_per_m2": null, "ionisation_energy_eV": null, "electron_affinity_eV": null}, "structure": {"cell": {"a": 5.081, "b": 4.496, "c": 14.603}, "sites": [["Se", "2a", 0, -0.0423, 0], ["Se", "2a", 0, 0.5254, 0.2521], ["Se", "2b", 0.5, 0.0875, 0.8103], ["Se", "2b", 0.5, 0.335, 0.0629], ["O", "2a", 0, 0.1737, 0.2781], ["O", "2a", 0, 0.3976, 0.52], ["O", "2b", 0.5, -0.0574, 0.9124], ["O", "2b", 0.5, 0.5252, 0.6658], ["O", "4c", 0.249, 0.0593, 0.0831], ["O", "4c", 0.2502, 0.6367, 0.3327]], "relaxed_in": "r²SCAN+rVV10", "starting_structure": "a calculated one from the Alexandria database", "slab": {"atoms": 120, "thickness_A": 21.5, "surface_cell": {"a": 5.08, "b": 15.28, "gamma": 90.0}}}, "ground_state": {"method": "r²SCAN+rVV10", "program": "dft", "energy_above_hull_meV_per_atom": 0, "magnetic_order": "none"}, "notes_on_the_results": {"notes": ["As cut, the slab has an electric field inside, from a polar cut or from charge that passes between its sides, and it wasn't relaxed. Another termination of this face needn't have one. Such a field tilts a slab's levels, and makes its energy depend on its thickness. So its figures are unreliable, and none is given as a value.", "The remaining notes are on the crystal's structure and ground state.", "The crystal's relaxation moved far from the starting structure."], "on_the_method": {"known_error": "None applies, since it gives no value."}}, "run_times": {"this_property": ["The learned potential PET-OMat, first guess at the structure, which DFT may not use (24 atoms): 15 s on 4 vCPUs (AMD EPYC).", "The learned potential PET-OMat, screening and relaxations of candidate slabs, 4 runs (at most 128 atoms): from 3.0 min (1 face) to 17 min (13 faces) on 16 vCPUs (AMD EPYC), summing to 28 min.", "r²SCAN+rVV10 single point, 22 runs: from 19 s (24 atoms, 112 k-points) to 12 min (120 atoms, 52 k-points, cell with vacuum) on 16 vCPUs, summing to 41 min.", "r²SCAN+rVV10 single point, 4 runs (24 atoms): from 41 s (48 k-points) to 48 s (60 k-points) on 4 vCPUs (Intel Xeon), summing to 3.0 min.", "r²SCAN+rVV10 relaxation in a fixed cell, 6 runs (8 k-points, cell with vacuum): from 44 s (72 atoms, 7 steps) to 4.5 min (120 atoms, 9 steps) on 16 vCPUs, summing to 16 min.", "r²SCAN+rVV10 single point with band energies, 2 runs (120 atoms, 8 k-points, cell with vacuum): 2.4 min (bands at 22 k-points) and 12 min (bands at 18 k-points) on 16 vCPUs.", "r²SCAN+rVV10 single point with band energies, 2 runs (24 atoms, bands at 1 k-point): 22 s (18 k-points) and 30 s (30 k-points) on 4 vCPUs (Intel Xeon).", "HSE06 single point with band energies (24 atoms, 18 k-points, bands at 6 k-points): 20 s on 16 vCPUs (AMD EPYC).", "HSE06 single point, 2 runs (72 atoms, 3 k-points, cell with vacuum): 69 to 81 s each on 16 vCPUs (AMD EPYC).", "Together these used 27 vCPU-hours.", "These runs were for 7 cuts of its faces together."]}}